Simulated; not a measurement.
{"formula": "ZnS", "space_group": "P6_3mc", "property": "point defect", "of": {"defect": "interstitial H"}, "method": {"name": "HSE06 supercell at one k-point, with the atoms held where r²SCAN left them after a search in PBEsol, and corrected for its size", "program": "VASP 6.6.1, with our DFT code for the band gap and the permittivities, and pydefect 0.10.1 for the correction", "known_error": "Hydrogen's levels were 0.09 eV from measured ones on average in eight semiconductors, though in wide gaps it came out deep where a shallow state is also seen."}, "notes": ["Charges from +1 to −1 were calculated, in a supercell of 112 atoms whose images lie 10.1 Å apart. There, at one mean-value k-point, away from Γ, VASP relaxed 13 defect structures with PBEsol, and then, with r²SCAN, the best at each charge that the defect held. A relaxation stops, often at its first step in the second functional, once it is predicted to gain under 4 meV more in the first or 8 meV in the second, and that gain is counted. One that runs out of steps may have up to 50 meV left. The size correction (after Kumagai and Oba) uses a static permittivity of 8.5 to 8.6 by axis.", "Only its likeliest places were calculated, so a lower one may have been missed. Only the nearest neighbours are listed, so longer bonds may be left out.", "The remaining notes are on the crystal's structure and ground state.", "The gap in r²SCAN is typically 20 to 30% too narrow, by our tests."], "caution": "Some of these results are doubtful; see the notes after them.", "structure": {"cell": {"a": 3.81, "c": 24.913}, "sites": [["Zn", "2a", 0, 0, 0], ["Zn", "2b", "1/3", "2/3", 0.1249], ["Zn", "2b", "1/3", "2/3", 0.3751], ["Zn", "2b", "1/3", "2/3", 0.75], ["S", "2a", 0, 0, 0.0937], ["S", "2b", "1/3", "2/3", 0.2186], ["S", "2b", "1/3", "2/3", 0.4688], ["S", "2b", "1/3", "2/3", 0.8438]], "relaxed_in": "r²SCAN", "starting_structure": "a measured one from the Crystallography Open Database"}, "values": {"host_band_gap_eV": 3.39, "stable_charges": [1, -1], "transition_levels": [{"charges": "+1/-1", "above_valence_band_eV": 2.21, "below_conduction_band_eV": 1.17}]}, "ground_state": {"method": "r²SCAN", "program": "our DFT code", "energy_above_hull_meV_per_atom": 0, "magnetic_order": "none"}, "notes_on_the_results": {"notes": ["VASP then ran HSE06 on three of the defect's structures and on the perfect cell, with the atoms held. Those are the states that were stable in r²SCAN or might become so, and the hybrid hasn't tested any other charge. The valence-band top is the perfect cell's highest level, moved by r²SCAN's step from its k-point to the true top, and the gap of 3.4 eV is HSE06's by our DFT code.", "As the Fermi level rises through the gap, the defect's charge goes from +1 to −1. (+1/−1) lies 2.21 eV above the valence-band top and 1.17 eV below the conduction-band bottom. It takes more than one electron at once (negative U), and there the charge 0 lies 0.46 eV higher.", "Counting from the valence-band top, the study from r²SCAN's energies, in the same gap, has (+1/−1) at 2.16 eV.", "At a charge of +1, it has 1 S at 1.35 Å, and one Zn atom has moved 0.7 Å away from it. At a charge of −1, it has 3 Zn at 1.87 to 1.92 Å.", "HSE06 often makes so wide a gap too narrow, by a few tenths of an eV or, in the widest, by over 2 eV, so levels may lie further from one edge or both than is given, and one just inside the true gap may be missed.", "Another form of this crystal is 1 meV per atom lower, so this one may be unstable to a distortion that this supercell can't hold."]}, "run_times": {"this_property": ["Our DFT code, r²SCAN single point (16 atoms, 36 k-points): 8 s on 4 vCPUs (Intel Xeon 6975P-C).", "Our DFT code, HSE06 single point (16 atoms, 36 k-points): 28 s on 16 vCPUs (AMD EPYC).", "Our DFT code, r²SCAN single point with band energies (16 atoms, 128 k-points, bands at 4 k-points): 19 s on 4 vCPUs (Intel Xeon 6975P-C).", "Our DFT code, r²SCAN DFPT Γ-point phonons, permittivity and Born charges with their ground state (16 atoms, 98 k-points, further k-points of its own for the field's response): 97 s on 16 vCPUs (AMD EPYC).", "pydefect, finite-size charge corrections, 15 runs: 2 to 4 s each on 4 vCPUs (AMD EPYC), summing to 44 s.", "Its runs, timed or not, include those on the perfect crystal, and the semilocal search for the defect's structures."]}}